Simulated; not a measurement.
{"property": "core-level binding energies and their shifts (XPS)", "surface": "bare C54-TiSi₂(001)", "species": "BH3 (borane), adsorbed whole. Its B is bonded to 1 Si and 2 Ti of the surface; 2 of its H are each bonded to 1 Ti of the surface. Within the slab 2 Si–Si and 3 Si–Ti bonds opened and 1 Si–Ti and 2 Si–Si bonds formed.", "structure_from": "r²SCAN+rVV10 in our DFT code relaxed it, after a search with a learned potential. It's the lowest structure found in which the adsorbate stays whole, and its reactions, which may lead lower, weren't searched for. In that functional it lies at -2.29 eV from the clean slab and the free adsorbate.", "series": ["Core levels after adsorption of compounds of B on bare C54-TiSi₂(001), changing the ligands", "Core levels after adsorption of the compounds MH3 on bare C54-TiSi₂(001), changing the central atom M", "Core levels after adsorption of BH3 on bare silicides and aluminides, changing the compound"], "slab": "The slab was cut from the bulk crystal, with 4 atomic layers. The lowest 2 are held at the bulk's places. Here its cell has 32 Ti, 64 Si, B and 3 H in all, on 1.57 nm², which makes 0.64 of the added species per nm². This four-layer slab takes a slight (2×1) distortion, which is calculated and not a measured one. The clean face is metastable, as a rearranged form of a slab of 96 atoms lies about 1.1 eV lower in r²SCAN+rVV10.", "definition": "A binding energy is the energy that takes one electron out of that atom's core shell, with the other electrons relaxed and the nuclei held, as in the main line of an X-ray photoelectron spectrum (XPS). It counts from the Fermi level. For a shift from a gas, the clean face's work function is added. A shift is this line less the other, so that a positive one is a higher binding energy. Its initial-state part is the change in the depth of the shell's Kohn–Sham level without a hole, and its final-state part is the rest, which is negative where the hole is better screened. Satellites, multiplets and vibrations are left out.", "method": "Plane-wave PAW DFT in VASP 6.6.1, in r²SCAN, RPBE and PBEsol, all on that one structure, with a cutoff of 450 eV, real-space projectors, Gaussian smearing of 0.15 eV, a Γ-centred 3×3 mesh, and the Coulomb kernel cut off across the vacuum. The PAW files are Ti_sv, Si_GW, B and H. Each energy is the difference of two self-consistent total energies, with and without the hole (ΔSCF). The hole is spherical and has no spin, and the rest of the core is frozen. The runs have no spin. The electron goes to the Fermi level. Our own classical correction, for a charge and its mirror image with the calculated dipole, takes out the repulsion of the hole's periodic images. Charges are Bader's, from critic2, and count the hole's own. They're only a rough guide to a shift, since a hole makes its atom's basin swell, and the border between two atoms of one element moves easily. So a species' gain of Bader electrons overstates what the hole draws from the slab, most of all where its atom is bonded to the surface. A bond here is a distance within about 0.4 Å of the sum of two covalent radii.", "scale": "The calculation gives only differences, so each functional is made to match one measured line of each element, which no shift depends on: B 1s at 199.98 eV in BCl3 gas (as given by Beach, 1985); Ti 2p3/2 at 453.8 eV from the Fermi level in titanium (as given by the X-Ray Data Booklet); Si 2p3/2 at 107.1 eV in SiH4 gas (our estimate from the 107.3 eV that Ozaki et al., 2016 give for Si 2p, which we take for the doublet's centre).", "known_errors": "Our lab check was on faces of metals, clean and with atoms or small molecules. r²SCAN missed 19 measured shifts of the substrate's own top atoms by 0.07 eV on average, or 20% of their mean size (RPBE by 0.06 eV and PBEsol by 0.06 eV), and by 0.1 at most, and had the right sign in 15 of the 15 of 0.2 eV or more. It missed 34 binding energies by 0.20 eV on average, or 0.05% (RPBE by 0.26 eV and PBEsol by 0.27 eV), and by 0.7 at most. In a change of those from one species or surface to another it missed by 0.29 eV, or 23% of the changes' mean size. That met our own marks. It had no case like this one, with such a species on this sort of substrate, so these values' errors may be larger. The scale of Ti is set in a metallic crystal, and carries over to other materials less well. On such scales r²SCAN's binding energies of gases were off from measurements by -0.1 to +0.1 eV for Sn, -1.2 to -0.3 eV for Ti, -1.1 to -0.3 eV for Cr, +0.3 to +0.4 eV for Fe and +0.2 to +0.9 eV for Co (at most 0.3%), and no other element was tested. A distance between such a line and another element's has that error too, and shifts between like compounds should be surer. On the molecules by which we chose the PAW files, r²SCAN's shifts differed on average from those of all-electron PySCF, whose whole core relaxes, by 0.10 eV for B (3%; 5 molecules; 0.12 eV in the final-state part alone), 0.09 eV for Ti (3%; 3 molecules; 0.10 eV in the final-state part alone) and 0.18 eV for Si (7%; 6 molecules; 0.11 eV in the final-state part alone). In tests on Al, Cu or Ru, a line moved by 0.02 eV on average and 0.07 at most with the holes twice as far apart, at the same coverage (6 holes, in PBEsol); by 0.01 eV on average and 0.02 at most with a finer k-mesh (6 holes, in PBEsol); by 0.04 eV on average and 0.14 at most with a cutoff of 600 eV and exact projectors (6 holes, in r²SCAN). At the top of a tall species the holes' distance moved one by 0.11 eV. No thicker slab of a metal was tested. No shift of a surface species from a free molecule was checked against measurements, and such a one also has the error of the face's vacuum level. The lines are for this coverage, and include the field of the species in the other cells. In three PBEsol tests outside metals, a quarter of the coverage moved a line by 0.14 to 0.37 eV, or 14 to 27% of the species' change to the vacuum level. A line also depends on its structure: bonds 0.02 Å shorter moved one molecule's Hf 4f by 0.22 eV.", "substrate": {"about": "Its own lines are of a hole in a supercell of 108 atoms of the bulk crystal, at the slab's calculated lattice. The scales' crystals have lattices of their own, so even a pure metal's line can differ a little from the one that sets its scale.", "binding_energy_eV": {"Ti 2p3/2": {"r²SCAN": 453.35, "RPBE": 453.39, "PBEsol": 453.36}, "Si 2p3/2": {"r²SCAN": 98.97, "RPBE": 99.08, "PBEsol": 99.16}}, "clean_face's_work_function_eV": {"r²SCAN": 3.76, "RPBE": 3.66, "PBEsol": 3.84}, "work_function_with_the_species_in_r²SCAN_eV": 4.03}, "lines": [{"line": "B 1s", "atom": "B1", "which_is": "B in BH3, bonded to 3 H, and to Si and 2 Ti of the surface", "atoms_like_it_with_itself": 1, "bond_lengths_ang": {"H": [1.21, 1.25, 1.26], "surface Si": [2.01], "surface Ti": [2.75, 2.8]}, "height_over_the_clean_face's_outermost_heavy_atom_ang": 1.5, "binding_energy_eV": {"r²SCAN": 188.03, "RPBE": 188.41, "PBEsol": 188.34}, "shifts": [{"from": "free BH3's B bonded to 3 H", "eV": {"r²SCAN": -6.05, "RPBE": -6.15, "PBEsol": -6.01}, "initial-state_part_in_r²SCAN_eV": -1.38, "final-state_part_in_r²SCAN_eV": -4.67}], "in_r²SCAN": {"bader_charge_without_and_with_the_hole_e": [0.88, -0.72], "species'_gain_of_bader_electrons_with_the_hole": 0.87, "correction_for_the_hole's_images_already_included_eV": -0.01}}, {"line": "Ti 2p3/2", "atom": "Ti2", "which_is": "surface Ti bonded to H and 8 Si, and to B of the species", "atoms_like_it_with_itself": 1, "bond_lengths_ang": {"H": [2.09], "Si": "2.53 to 2.98", "species B": [2.75]}, "height_over_the_clean_face's_outermost_heavy_atom_ang": 0.0, "binding_energy_eV": {"r²SCAN": 453.97, "RPBE": 453.97, "PBEsol": 453.94}, "shifts": [{"from": "the substrate's own line", "eV": {"r²SCAN": 0.62, "RPBE": 0.58, "PBEsol": 0.58}, "initial-state_part_in_r²SCAN_eV": 0.96, "final-state_part_in_r²SCAN_eV": -0.34}], "in_r²SCAN": {"bader_charge_without_and_with_the_hole_e": [1.29, 0.9], "correction_for_the_hole's_images_already_included_eV": 0.0}}, {"line": "Si 2p3/2", "atom": "Si3", "which_is": "surface Si bonded to 2 Si and 4 Ti, and to B of the species", "atoms_like_it_with_itself": 1, "bond_lengths_ang": {"Si": [2.51, 2.53], "Ti": [2.53, 2.64, 2.8, 2.84], "species B": [2.01]}, "height_over_the_clean_face's_outermost_heavy_atom_ang": 0.0, "binding_energy_eV": {"r²SCAN": 99.01, "RPBE": 99.1, "PBEsol": 99.2}, "shifts": [{"from": "the substrate's own line", "eV": {"r²SCAN": 0.04, "RPBE": 0.02, "PBEsol": 0.04}, "initial-state_part_in_r²SCAN_eV": 0.02, "final-state_part_in_r²SCAN_eV": 0.02}], "in_r²SCAN": {"bader_charge_without_and_with_the_hole_e": [-0.05, -1.15], "correction_for_the_hole's_images_already_included_eV": 0.0}}, {"line": "Ti 2p3/2", "atom": "Ti4", "which_is": "surface Ti bonded to H and 7 Si, and to B of the species", "atoms_like_it_with_itself": 1, "bond_lengths_ang": {"H": [2.08], "Si": "2.50 to 2.92", "species B": [2.8]}, "height_over_the_clean_face's_outermost_heavy_atom_ang": 0.0, "binding_energy_eV": {"r²SCAN": 453.89, "RPBE": 453.89, "PBEsol": 453.86}, "shifts": [{"from": "the substrate's own line", "eV": {"r²SCAN": 0.53, "RPBE": 0.5, "PBEsol": 0.5}, "initial-state_part_in_r²SCAN_eV": 0.96, "final-state_part_in_r²SCAN_eV": -0.43}], "in_r²SCAN": {"bader_charge_without_and_with_the_hole_e": [1.26, 0.87], "correction_for_the_hole's_images_already_included_eV": 0.0}}], "agreement_of_the_functionals": {"shifts_whose_sign_they_agree_on": 3, "shifts_whose_sign_they_disagree_on": 0, "other_shifts_within_0.1_eV_of_zero_in_one_or_more": 1, "their_mean_span": "0.06 eV, or 3% of the shifts' mean size"}, "clean_face's_top_atoms'_binding_energies_in_r²SCAN_eV": ["Si bonded to 2 Si and 4 Ti, 0.1 Å deep: 99.04", "Ti bonded to 8 Si, 0.1 Å deep: 453.74", "Ti bonded to 10 Si, 2.2 Å deep: 453.35", "Ti bonded to 10 Si, 2.1 Å deep: 453.68", "Si bonded to 2 Si and 5 Ti, 2.2 Å deep: 99.11"], "structure": {"about": "In Å, with z along the outward normal. The atoms with lines are numbered, and the rest of the species and the slab's nearest atoms follow.", "cell_ang": [[12.547, 0.0, 0.0], [-1.763, 12.492, 0.0], [0.0, 0.0, 19.0]], "atoms": ["B1 0.00 0.00 0.00", "Ti2 -0.72 -2.24 -1.44", "Si3 1.30 -0.24 -1.51", "Ti4 0.22 2.34 -1.51", "H -0.89 -0.86 0.12", "H 0.67 0.02 1.00", "H -0.65 1.07 -0.12", "Si 0.59 1.01 -3.59", "Si 2.90 1.68 -1.56", "Ti 1.50 -1.54 -3.67", "Si -2.65 -0.66 -1.89", "Si -1.12 -1.04 -3.69", "Si -0.31 3.66 -3.66", "Si -0.68 4.80 -1.57", "Si 0.05 -4.73 -1.54", "Si -0.32 -3.59 -3.65", "Ti 3.88 -0.77 -1.59", "Si -3.20 -2.66 -0.58", "Si 2.08 -2.81 -1.53", "Si 1.84 4.62 -1.56", "Si -2.62 3.02 -1.58", "Si -2.50 -4.62 -1.54", "Si 3.28 0.55 -3.68", "Ti 2.37 3.17 -3.63", "Ti -2.12 1.57 -3.59", "Ti -3.06 -3.01 -3.53"]}, "run_times": ["the ground state of a slab in VASP, in PBEsol and then RPBE and then r²SCAN (100 atoms): 1,970 s on 16 vCPUs (Intel Xeon).", "a core hole of a slab in VASP, in PBEsol and then RPBE and then r²SCAN, 4 runs (100 atoms): 2,086 to 4,133 s each on 16 vCPUs (AMD EPYC, Intel Xeon)."]}